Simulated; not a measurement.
{"formula": "MnCo4Ga3", "space_group": "Pmmm", "property": "magnetic ground state among collinear orders", "method": {"name": "r²SCAN", "program": "dft", "known_error": "On metals of V to Ni other than oxides and halides in our tests, it told rightly whether a magnet has a net moment or is an antiferromagnet in 82 of 96, made strong magnets' net moments 14% too large on average, and gave moments to 13 of 22 that have no magnetic order. Its competing phases and elements may have used one too. Put on one zero, their energies agreed within 0.13 meV per atom in nine of ten, but about one magnetic run in fifty ended in another state."}, "notes": ["The moments are spins alone, and a site's is that within a sphere whose radius is about 0.4 of its atom's shortest bond.", "A label such as Co1 counts that element's sites, in the structure's order.", "The polarisation is averaged over about 0.1 eV.", "Moments that are too large can reverse the polarisation's sign, as they do in iron.", "r²SCAN puts the magnetic metals Cr, Fe and Co too low in energy beside many of their compounds, so one that has been made can seem unstable, most of all where that element is among its competing phases.", "In our tests r²SCAN made most magnetic metals' net moments too large, a few by over half. A weak moment can be several times too large, and even a large one may not be real."], "caution": "Some of these results are doubtful; see the notes after them.", "values": {"magnetic_order": "ferrimagnetic", "kind_of_order_is_decided_in_this_method": true, "net_moment_μB_per_formula_unit": 5.08, "magnetisation_T": 0.63, "site_moments_μB": {"Mn": 3.34, "Co1": 1.03, "Co2": -0.97, "Co3": 1.01, "Ga2": -0.05}, "spin_polarisation_at_fermi_level_percent": 46, "list_of_orders": [{"order": "parallel spins on Mn with Co2 opposed", "energy_meV_per_magnetic_atom": 0}, {"order": "spins opposed in none of the Co1–Mn pairs at 2.48 Å, none of the Mn–Mn pairs at 2.95 Å and all at 7.98 Å", "energy_meV_per_magnetic_atom": 9.8}, {"order": "spins opposed in half of the Co1–Mn pairs at 2.48 Å, none of the Mn–Mn pairs at 2.95 Å and none at 7.98 Å", "energy_meV_per_magnetic_atom": 43}]}, "structure": {"cell": {"a": 2.946, "b": 3.997, "c": 7.98}, "sites": [["Mn", "1a", 0, 0, 0], ["Co", "1f", 0.5, 0.5, 0], ["Co", "1h", 0.5, 0.5, 0.5], ["Co", "2s", 0.5, 0, 0.255], ["Ga", "1c", 0, 0, 0.5], ["Ga", "2r", 0, 0.5, 0.2424]], "relaxed_in": "r²SCAN", "starting_structure": "a calculated one from the Alexandria database"}, "ground_state": {"method": "r²SCAN", "program": "dft", "energy_above_hull_meV_per_atom": 8}, "notes_on_the_results": {"notes": ["By their coarse meshes of k-points, the list's energies can be several meV off.", "The crystal lies 8 meV per atom above another structure of this formula, one built by analogy with a form of NbCo₄Ga₃, in space group R-3m.", "Spins are parallel out to 2.51 Å, and opposed in all of the Co2–Co3 pairs at 2.80 Å and in none of the Co1–Co3 pairs at 2.85 Å.", "This is the lowest state found from 26 collinear starts. The list's distances and energies, per Mn or Co atom, are from rougher runs with fewer k-points, on the structure relaxed from parallel spins. With the two compared states relaxed and with the full k-points, the best other state whose large spins aren't parallel lies 9.2 meV per Mn or Co atom higher. The list leaves out further states, from +49 up."]}}